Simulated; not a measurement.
{"formula": "Cs2AgTaS4", "space_group": "Fddd", "property": "relaxed structure and formation energy", "method": {"name": "r²SCAN+rVV10", "program": "dft", "known_error": "On compounds with a large volume per atom in our tests, it missed measured formation enthalpies by 0.06 eV per atom and volumes by 1.7% on average. Its competing phases and elements may have used one too. Put on one zero, their energies agreed within 0.13 meV per atom in nine of ten, but about one magnetic run in fifty ended in another state."}, "notes": ["A learned potential took the relaxation's first steps, and DFT finished it. No distortion of lower symmetry was looked for, except any that an order of spins or orbitals brings, so the crystal may be unstable against one.", "The values with spin–orbit coupling rest on a further run, with no atom moved. All the others leave it out.", "The hull is built from a list of measured and predicted phases of these elements, in the same method. Most of those were relaxed by a learned potential and then loosely by DFT, which in a few left the potential's cell as it was.", "In our tests the cohesive energies of 22 transition metals missed by 0.4 eV per atom on average, and a compound carries its elements' errors in proportion.", "The formation energy is relative to bcc Cs, fcc Ag, bcc Ta and orthorhombic S₈.", "Our list of phases has no other structure of this formula, so none was compared.", "r²SCAN+rVV10 puts Cu's and Ag's filled d levels too high, so such a compound's gap is typically 0.6 to 1.1 eV too narrow, and can close."], "structure": {"origin_choice": 2, "cell": {"a": 5.954, "b": 14.031, "c": 24.372}, "sites": [["Cs", "16g", 0.125, 0.125, 0.4452], ["Ag", "8a", 0.125, 0.125, 0.125], ["Ta", "8b", 0.125, 0.125, 0.625], ["S", "32h", 0.0907, 0.2789, 0.9297]], "relaxed_in": "r²SCAN+rVV10", "before_relaxation": {"source": "a measured one from the Crystallography Open Database", "space_group": "Fddd", "origin_choice": 2, "cell": {"a": 5.976, "b": 14.098, "c": 24.61}, "sites": [["Cs", "16g", 0.125, 0.125, 0.4462], ["Ag", "8a", 0.125, 0.125, 0.125], ["Ta", "8b", 0.125, 0.125, 0.625], ["S", "32h", 0.0883, 0.2792, 0.9291]]}}, "values": {"formation_energy_eV_per_atom": -1.255, "energy_above_hull_meV_per_atom": 0, "cohesive_energy_eV_per_atom": 4.43, "band_gap_eV": 2.84, "gap_is_direct": false, "least_direct_gap_eV": 2.94, "density_g_per_cm3": 4.46, "volume_Å3_per_atom": 31.81, "magnetic_order": "none", "formation_energy_with_spin_orbit_eV_per_atom": -1.253, "band_gap_with_spin_orbit_eV": 2.8, "least_direct_gap_with_spin_orbit_eV": 2.92, "dimensions_of_bonding": 3, "is_polar": false, "nearest_neighbours_Å": {"Ta–S": 2.29, "Ag–S": 2.54, "Cs–S": 3.53}, "neighbours": {"Cs": "8 S at 3.53 to 3.86 Å", "Ag": "4 S at 2.54 Å and 2 Ta at 2.98 Å [AgS₄ tetrahedron, angles 96 to 117°]", "Ta": "4 S at 2.29 Å and 2 Ag at 2.98 Å [TaS₄ tetrahedron]", "S": "1 Ta at 2.29 Å, 1 Ag at 2.54 Å (Ta–S–Ag 76°) and 4 Cs at 3.53 to 3.86 Å"}, "lowest_mixture_of_other_formulas": [{"formula": "Cs3Ag3Ta2S8", "space_group": "C2", "share_of_atoms": 0.667, "formation_energy_eV_per_atom": -1.088, "structure_is_by_analogy": true}, {"formula": "Cs3TaS4", "space_group": "Pnma", "share_of_atoms": 0.333, "formation_energy_eV_per_atom": -1.55, "structure_is_from": "the Materials Project"}], "energy_above_that_mixture_meV_per_atom": -13}, "measured": ["Measured at an unlisted temperature: a = 5.976 Å, b = 14.098 Å and c = 24.610 Å (Klepp and Gabl, European Journal of Solid State Inorganic Chemistry 34, 1119, 1997; COD 4027804). The relaxed volume is 1.8% smaller. In the measured cell, the relaxed fractional coordinates put every atom within 0.03 Å of its measured place.", "Measured: volume 32.40 Å³/atom (diffraction)."], "notes_on_the_results": {"notes": ["Through its 4 S, Ag shares edges with 2 Ta. Through its 4 S, Ta shares edges with 2 Ag. That count leaves out Cs.", "The relaxed crystal is itself among the listed phases, one from the Materials Project, and the Materials Project or the COD lists a sample in its space group.", "No moments survive from a start with parallel spins.", "The band gap is indirect, from a point near k = (0.51, 0, 0.05) to a point near k = (0, 0.83, 0). The least direct gap lies at a point near k = (0.48, 0.02, 0.02). Here k is in the reciprocal axes of the conventional cell."]}, "run_times": {"relaxation_and_ground_state": ["r²SCAN+rVV10 single point, 3 runs (16 atoms): from 17 s (15 k-points) to 60 s (80 k-points) on 4 vCPUs, summing to 1.7 min.", "r²SCAN+rVV10 relaxation (16 atoms, 20 k-points, 5 steps): 23 s on 4 vCPUs (Intel Xeon 6975P-C).", "r²SCAN+rVV10 single point with band energies, 3 runs (16 atoms, 20 k-points): from 29 s (bands at 45 k-points) to 35 s (bands at 47 k-points) on 4 vCPUs (Intel Xeon 6975P-C), summing to 93 s.", "r²SCAN+rVV10+SOC single point with band energies (16 atoms, 15 k-points, bands at 13 k-points): 3 s on one H100 GPU.", "Together these used 14 vCPU-minutes and 3 s of an H100."]}}